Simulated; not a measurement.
{"property": "hyperfine couplings of a paramagnetic defect, as ESR and ENDOR would see them", "host": "4H-SiC", "formula": "SiC", "defect": "Mg on a site of Si next to Sc on a site of Si", "symbol": "Mg_Si–Sc_Si", "charge": 0, "spin_S": "3/2", "lies_on": "the hexagonal site of Si and the quasi-cubic site of Si", "method": "Every coupling is calculated by DFT, and not measured, in the plane-wave PAW program VASP 6.6.1 (a patched build), with the tensors as in Szász, Hornos, Marsman and Gali (Phys. Rev. B 88, 075202). Each is under its method's name: the screened hybrid HSE06; DD-PBE0, an unscreened hybrid with a share of 1/ε∞ = 0.151 of exact exchange (with ε∞ from r²SCAN in our DFT code); the meta-GGA r²SCAN; or the GGA PBEsol. With less exact exchange a trapped carrier tends to spread further. The cell has 160 sites, on r²SCAN's lattice from our DFT code, with the Γ point alone, a cutoff of 405 eV and the PAW files C, Mg_pv, Sc_sv and Si_GW. The starting structure and the spin came from an earlier search over sites, shapes and spins, in r²SCAN and HSE06 in our DFT code. HSE06 relaxed it at that spin, aiming at forces under 0.05 eV/Å. Each method was then made self-consistent at that one structure and spin, from HSE06's orbitals. To show the one k-point's error, which is probably smaller in the hybrids, PBEsol was also run on a 2×2×2 Monkhorst–Pack mesh. The contact term includes VASP's perturbative term for the core's polarisation at C and Sc, which VASP finds with a GGA's potential in every method. It leaves out the frozen core's polarisation at Mg and Si. The calculation is scalar-relativistic, with no spin–orbit coupling, and so has no g shift and no orbital term. It has no vibrations either. Nuclear spins, moments and abundances are from EasySpin's table, after Stone (IAEA INDC(NDS)-0658 and 0650).", "lab_check": "For nuclei other than transition-metal guests' own, the method passed its check against 73 measured couplings of 45 centres: HSE06's median error in a coupling's size was 7%, with 65 within 30%. DD-PBE0's was 7%, r²SCAN's 10% and PBEsol's 19%. HSE06's median error in 16 measured quadrupole couplings' sizes was 8%, and 58 of 71 centres had the point group of their source's model. Signs weren't checked, and many of the measured values were read from abstracts or from others' tables. Another 8 measured centres have no finished calculation.", "known_error": "In tests in HSE06 on a few centres, the largest coupling of the atom with the most spin changed by up to 7% in a cell twice as large (5 centres, in SiC, AlN, Si₃N₄ and HfO₂), by up to 3% with a higher cutoff and finer grids (9 centres), and by under 1% when relaxed further (10). In the first two of those tests, weaker couplings changed by up to 11% and 6%. All of those were at the Γ point. For five more centres in smaller cells of InGaZnO₄, In₂O₃ and ZnO, three of them at a mean-value point, the higher cutoff and finer grids changed none by over 4%. In narrower gaps the spin reaches further, and the errors are larger: for Se⁺ in Si, in PBEsol, 512 sites on a mesh changed the nearest Si's coupling by about 20%, and a weaker one by over a factor of two. Each PAW file was tested on a few small radicals or free ions, against all-electron X2C in PySCF in the same functional, with the coupling's operator by our own code. Each isotope below has VASP's error in a for the worst test with s-like spin, and for the worst with pure p or d spin, whose a comes from polarisation alone, where there was such a test. Those errors are percentages of the all-electron HSE06 value, and a positive one lies on the side away from zero. With p or d spin, much of r²SCAN's and PBEsol's difference from HSE06 in a is this error in the core's treatment, so b and the atoms' spins compare the functionals more fairly. The field gradients weren't tested in that way. Quadrupole couplings of B, Zn, Ga, Ge and In may be somewhat off. Searching 61 defects again, with three times the random moves, found a lower state at 7 of their 183 stable charges (4%).", "definitions": "Couplings are for H = S·A·I, with the state's whole spin S, and include the sign of the isotope's magnetic moment. The isotropic part a is the contact term. The axial part b is half of the dipolar principal value of largest size, so an axial tensor has a + 2b along its axis and a − b across it. At g = 2, 28.0 MHz splits a line by 1 mT. Vzz is the electric field gradient's principal value of largest size, and η is |Vxx − Vyy|/|Vzz|. In the methods other than HSE06, b and Vzz are from the principal values whose axes lie nearest to HSE06's. An atom's spin is the net spin, in electrons, of all the space that is nearer to it than to any other atom, so a vacancy's is shared among its neighbours. The parts by angular momentum are those within its PAW sphere, which misses much of a diffuse orbital and can take in some of a neighbour's. Places are in Å from the defect's middle. They and the axes are in the Cartesian frame of the primitive cell below. A small v is a vacancy.", "notes": ["Another state, with Sz = 1/2, was relaxed too, and in HSE06 lies 0.01 eV above this one, which is too close to tell which is the ground state. That one has opposed spins, and so is a mixture of spin states, whose own energies usually lie further apart."], "structure_in_HSE06": {"in_words": "One Mg lies on a 4-fold site of Si, with 4 C at 2.08 to 2.12 Å. One Sc lies on a 4-fold site of Si, with 4 C at 2.10 to 2.15 Å. Those two atoms are 3.04 Å apart.", "atoms_as_element_x_y_z_spin": ["Mg -0.76 0.43 -1.24 0.13", "Sc 0.76 -0.43 1.24 0.07", "C -1.02 0.59 0.82 0.62", "C 0.77 -2.45 0.64 0.01", "C -0.78 2.43 -1.89 0.42", "C 2.51 0.57 0.64 0.01", "C -2.52 -0.55 -1.89 0.42", "C 1.00 -0.57 -1.85 0.48", "C 0.76 -0.43 3.39 0.01"]}, "spin_on_all_atoms_by_element": {"HSE06": {"C": 2.73, "Mg": 0.13, "Sc": 0.07, "Si": 0.07}, "DD-PBE0": {"C": 2.7, "Mg": 0.13, "Sc": 0.07, "Si": 0.1}, "r²SCAN": {"C": 2.75, "Mg": 0.12, "Sc": 0.07, "Si": 0.06}, "PBEsol": {"C": 2.63, "Mg": 0.11, "Sc": 0.08, "Si": 0.18}, "PBEsol on the mesh": {"C": 2.61, "Mg": 0.12, "Sc": 0.08, "Si": 0.19}}, "isotopes": {"⁴⁵Sc": {"I": "7/2", "γ/2π_MHz/T": 10.359, "Q_barn": -0.22, "natural_abundance_percent": 100.0, "tests_on_radicals": {"with pure d spin": {"all_electron_a_in_HSE06_MHz": -230, "VASP's_error_percent": {"HSE06": 3, "r²SCAN": -24, "PBEsol": 4}}, "with s-like spin": {"all_electron_a_in_HSE06_MHz": 1569, "VASP's_error_percent": {"HSE06": -4, "r²SCAN": 1, "PBEsol": -4}}, "VASP's_error_in_b_in_HSE06_percent": 13}}, "²⁵Mg": {"I": "5/2", "γ/2π_MHz/T": -2.608, "Q_barn": 0.199, "natural_abundance_percent": 10.0, "tests_on_radicals": {"with s-like spin": {"all_electron_a_in_HSE06_MHz": -177, "VASP's_error_percent": {"HSE06": 0, "r²SCAN": -6, "PBEsol": 0}}, "VASP's_error_in_b_in_HSE06_percent": 1}}, "¹³C": {"I": "1/2", "γ/2π_MHz/T": 10.708, "natural_abundance_percent": 1.07, "tests_on_radicals": {"with s-like spin": {"all_electron_a_in_HSE06_MHz": 288, "VASP's_error_percent": {"HSE06": 1, "r²SCAN": 9, "PBEsol": 5}}, "with pure p spin": {"all_electron_a_in_HSE06_MHz": 83.2, "VASP's_error_percent": {"HSE06": 5, "r²SCAN": 40, "PBEsol": 19}}, "VASP's_error_in_b_in_HSE06_percent": 3}}, "²⁹Si": {"I": "1/2", "γ/2π_MHz/T": -8.465, "natural_abundance_percent": 4.6832, "tests_on_radicals": {"with s-like spin": {"all_electron_a_in_HSE06_MHz": -416, "VASP's_error_percent": {"HSE06": 1, "r²SCAN": -5, "PBEsol": 2}}, "with pure p spin": {"all_electron_a_in_HSE06_MHz": -145, "VASP's_error_percent": {"HSE06": 3, "r²SCAN": -15, "PBEsol": 8}}, "VASP's_error_in_b_in_HSE06_percent": -1}}}, "about_the_shells": "No symmetry was imposed on the runs. The approximate point group has those of the crystal's operations that keep the nearby atoms within 0.07 Å (0.2 Å in a flexible network, if its bonds match), and the main spins and their couplings within 15%, in HSE06 or on a mesh if one was run. Spins and tensors are averaged over it, since the supercell and its k-point often have less symmetry than the defect. Where they split like nuclei by more than that, the group found is too low. A shell is the nuclei of one element that lie about as far from the defect's middle and whose principal values match within about 5% of the largest, by symmetry or by chance. Its values are their mean, and its place, neighbours and axis are those of one of them. Only the defect's own atoms, those with the most spin and the most strongly coupled are given, and none that lies nearly as close to the defect's image in the next cell. The values are for one frozen structure, whose spin can be gathered on fewer atoms than ESR finds. A real centre that hops or tunnels between like distortions shows their average, and one on another of the host's sites may differ.", "approximate_point_group": "Cs", "shells": [{"nucleus": "⁴⁵Sc", "count": 1, "role": "the defect's own", "place_Å": "0.76 -0.43 1.24", "from_the_nearest_atom_with_the_most_spin_Å": 2.1, "neighbours": "4 C at 2.10 to 2.15 Å", "spin_on_each_atom": {"HSE06": 0.068, "DD-PBE0": 0.07, "r²SCAN": 0.073, "PBEsol": 0.077, "PBEsol on the mesh": 0.08}, "spin_in_its_sphere_in_HSE06": {"s": 0.003, "p": 0.021, "d": 0.068}, "isotropic_a_MHz": {"HSE06": 11.5, "r²SCAN": 14.3, "PBEsol": -0.76, "PBEsol on the mesh": 1.97}, "core's_part_of_a_in_HSE06_MHz": -3.43, "axial_b_MHz": {"HSE06": 7.66, "DD-PBE0": 7.59, "r²SCAN": 7.96, "PBEsol": 6.95, "PBEsol on the mesh": 6.71}, "principal_values_in_HSE06_MHz": [26.9, 3.99, 3.75], "axis_of_b_in_HSE06": "0.86 -0.50 -0.08", "quadrupole_coupling_eQVzz/h_MHz": {"HSE06": 9.48, "DD-PBE0": 9.33, "r²SCAN": 9.47, "PBEsol": 8.53, "PBEsol on the mesh": 8.67}, "η_in_HSE06": 0.5}, {"nucleus": "²⁵Mg", "count": 1, "role": "the defect's own", "place_Å": "-0.76 0.43 -1.24", "from_the_nearest_atom_with_the_most_spin_Å": 2.08, "neighbours": "4 C at 2.08 to 2.12 Å", "spin_on_each_atom": {"HSE06": 0.133, "DD-PBE0": 0.128, "r²SCAN": 0.121, "PBEsol": 0.11, "PBEsol on the mesh": 0.121}, "spin_in_its_sphere_in_HSE06": {"s": -0.011, "p": 0.051, "d": 0.019}, "isotropic_a_MHz": {"HSE06": 9.25, "DD-PBE0": 7.09, "r²SCAN": 5.32, "PBEsol": 2.55, "PBEsol on the mesh": 2.34}, "axial_b_MHz": {"HSE06": 0.82, "DD-PBE0": 0.73, "r²SCAN": 0.71, "PBEsol": 0.49, "PBEsol on the mesh": 0.61}, "principal_values_in_HSE06_MHz": [10.9, 8.75, 8.1], "axis_of_b_in_HSE06": "0.36 -0.21 0.91", "quadrupole_coupling_eQVzz/h_MHz": {"HSE06": -4.96, "DD-PBE0": -4.19, "PBEsol": -2.12, "PBEsol on the mesh": -3.09}, "η_in_HSE06": 0.12}, {"nucleus": "¹³C", "count": 1, "role": "the one with the most spin in HSE06", "place_Å": "-1.02 0.59 0.82", "neighbours": "2 Si at 1.82 Å, 1 Mg at 2.08 Å and 1 Sc at 2.10 Å", "spin_on_each_atom": {"HSE06": 0.618, "DD-PBE0": 0.587, "r²SCAN": 0.604, "PBEsol": 0.494, "PBEsol on the mesh": 0.516}, "spin_in_its_sphere_in_HSE06": {"s": 0.017, "p": 0.325}, "isotropic_a_MHz": {"HSE06": 14.2, "DD-PBE0": 12.4, "r²SCAN": 29.2, "PBEsol": 10.7, "PBEsol on the mesh": 11.5}, "core's_part_of_a_in_HSE06_MHz": -22.1, "axial_b_MHz": {"HSE06": 17.9, "DD-PBE0": 16.9, "r²SCAN": 17.9, "PBEsol": 13.3, "PBEsol on the mesh": 13.5}, "principal_values_in_HSE06_MHz": [50.0, -4.22, -3.09], "axis_of_b_in_HSE06": "0.55 -0.32 0.77"}, {"nucleus": "¹³C", "count": 1, "place_Å": "1.00 -0.57 -1.86", "from_the_nearest_atom_with_the_most_spin_Å": 3.55, "neighbours": "3 Si at 1.88 to 1.89 Å and 1 Mg at 2.12 Å", "spin_on_each_atom": {"HSE06": 0.485, "DD-PBE0": 0.451, "r²SCAN": 0.447, "PBEsol": 0.36, "PBEsol on the mesh": 0.371}, "spin_in_its_sphere_in_HSE06": {"s": 0.015, "p": 0.265}, "isotropic_a_MHz": {"HSE06": 14.4, "DD-PBE0": 12.0, "r²SCAN": 23.6, "PBEsol": 8.93, "PBEsol on the mesh": 9.09}, "core's_part_of_a_in_HSE06_MHz": -18.2, "axial_b_MHz": {"HSE06": 15.0, "DD-PBE0": 13.9, "r²SCAN": 14.1, "PBEsol": 10.3, "PBEsol on the mesh": 11.1}, "principal_values_in_HSE06_MHz": [44.5, -0.99, -0.37], "axis_of_b_in_HSE06": "0.83 -0.48 -0.28"}, {"nucleus": "¹³C", "count": 2, "place_Å": "-2.52 -0.55 -1.89", "from_the_nearest_atom_with_the_most_spin_Å": 3.29, "neighbours": "3 Si at 1.85 to 1.86 Å and 1 Mg at 2.11 Å", "spin_on_each_atom": {"HSE06": 0.422, "DD-PBE0": 0.393, "r²SCAN": 0.38, "PBEsol": 0.318, "PBEsol on the mesh": 0.332}, "spin_in_its_sphere_in_HSE06": {"s": 0.013, "p": 0.233}, "isotropic_a_MHz": {"HSE06": 12.4, "DD-PBE0": 10.0, "r²SCAN": 18.5, "PBEsol": 6.96, "PBEsol on the mesh": 7.73}, "core's_part_of_a_in_HSE06_MHz": -16.0, "axial_b_MHz": {"HSE06": 13.3, "DD-PBE0": 12.3, "r²SCAN": 12.0, "PBEsol": 9.35, "PBEsol on the mesh": 10.0}, "principal_values_in_HSE06_MHz": [38.9, -1.13, -0.6], "axis_of_b_in_HSE06": "0.82 0.49 0.29"}, {"nucleus": "²⁹Si", "count": 2, "place_Å": "-2.40 -0.45 1.38", "from_the_nearest_atom_with_the_most_spin_Å": 1.82, "neighbours": "4 C at 1.82 to 1.89 Å", "spin_on_each_atom": {"HSE06": 0.005, "DD-PBE0": 0.007, "r²SCAN": 0.002, "PBEsol": 0.011, "PBEsol on the mesh": 0.012}, "spin_in_its_sphere_in_HSE06": {"s": -0.003, "p": -0.008, "d": 0.011}, "isotropic_a_MHz": {"HSE06": 9.77, "DD-PBE0": 8.78, "r²SCAN": 9.28, "PBEsol": 6.55, "PBEsol on the mesh": 6.52}, "axial_b_MHz": {"HSE06": 0.19, "DD-PBE0": 0.18, "r²SCAN": 0.19, "PBEsol": 0.06, "PBEsol on the mesh": 0.09}, "principal_values_in_HSE06_MHz": [10.2, 9.74, 9.42]}, {"nucleus": "²⁹Si", "count": 2, "place_Å": "0.78 -2.31 -1.18", "from_the_nearest_atom_with_the_most_spin_Å": 3.95, "neighbours": "4 C at 1.82 to 1.88 Å", "spin_on_each_atom": {"HSE06": 0.005, "DD-PBE0": 0.007, "r²SCAN": 0.003, "PBEsol": 0.011, "PBEsol on the mesh": 0.011}, "spin_in_its_sphere_in_HSE06": {"s": -0.003, "p": -0.003, "d": 0.009}, "isotropic_a_MHz": {"HSE06": 9.12, "DD-PBE0": 8.03, "r²SCAN": 8.29, "PBEsol": 5.5, "PBEsol on the mesh": 5.06}, "axial_b_MHz": {"HSE06": -0.56, "DD-PBE0": -0.57, "r²SCAN": -0.56, "PBEsol": -0.49, "PBEsol on the mesh": -0.41}, "principal_values_in_HSE06_MHz": [9.92, 9.45, 7.99], "axis_of_b_in_HSE06": "-0.38 0.92 -0.06"}, {"nucleus": "²⁹Si", "count": 2, "place_Å": "-3.90 0.46 -1.17", "from_the_nearest_atom_with_the_most_spin_Å": 3.49, "neighbours": "4 C at 1.85 to 1.89 Å", "spin_on_each_atom": {"HSE06": 0.002, "DD-PBE0": 0.004, "r²SCAN": 0.001, "PBEsol": 0.008, "PBEsol on the mesh": 0.008}, "spin_in_its_sphere_in_HSE06": {"s": -0.003, "p": -0.003, "d": 0.008}, "isotropic_a_MHz": {"HSE06": 8.66, "DD-PBE0": 7.67, "r²SCAN": 7.68, "PBEsol": 5.45, "PBEsol on the mesh": 4.37}, "axial_b_MHz": {"HSE06": -0.46, "DD-PBE0": -0.48, "r²SCAN": -0.49, "PBEsol": -0.44, "PBEsol on the mesh": -0.33}, "principal_values_in_HSE06_MHz": [9.29, 8.96, 7.73], "axis_of_b_in_HSE06": "0.98 -0.16 -0.12"}], "zero_field_splitting": {"about": "It's for H = D(Sz² − S(S+1)/3) + E(Sx² − Sy²), and has only the electrons' magnetic dipole interaction, in one spin-polarised determinant. That leaves out spin–orbit coupling, which matters beside heavier atoms, or where two spins share one atom or a diatomic. It isn't corrected for spin contamination, which can change it by tens of per cent. A D or an E under about 150 MHz can be wholly the supercell's, and where E is near D/3, D's sign means little. Unless symmetry makes it zero, a small E beside a large D is rough, and is given only as a bound. It missed its check against 8 measured centres in diamond, SiC and h-BN: HSE06's median error in D's size was 42%, with 6 too large, and PBEsol's was 23%.", "D_MHz": {"HSE06": -246, "DD-PBE0": -231, "r²SCAN": -314, "PBEsol": -206}, "size_of_E_MHz": {"HSE06": 81, "DD-PBE0": 75, "r²SCAN": 86, "PBEsol": 62}}, "agreement_between_methods": {"about": "Each is against HSE06. The overlap is 1 − Σ|s − s′|/Σ(|s| + |s′|) over all atoms, and is 1 where their spins are the same. The counts and the mean are over the shells above that have a principal value of 5 MHz or more in HSE06, and the mean is of the changes' sizes, in the principal value whose axis lies nearest to that of HSE06's largest.", "DD-PBE0": {"overlap_of_the_atoms'_spins": 0.96, "shells_with_the_same_sign_of_a": "8 of 8", "same_strongest_shell": true, "mean_change_in_the_largest_principal_value_percent": 13}, "r²SCAN": {"overlap_of_the_atoms'_spins": 0.95, "shells_with_the_same_sign_of_a": "8 of 8", "same_strongest_shell": true, "mean_change_in_the_largest_principal_value_percent": 16}, "PBEsol": {"overlap_of_the_atoms'_spins": 0.84, "shells_with_the_same_sign_of_a": "7 of 8", "same_strongest_shell": true, "mean_change_in_the_largest_principal_value_percent": 40}}, "host_crystal": {"space_group": "P6_3mc", "primitive_cell_Å": ["3.0779 0.0000 0.0000", "-1.5390 2.6655 0.0000", "0.0000 0.0000 10.0772"], "supercell_matrix": [[0, 4, 0], [2, -1, -1], [-5, -2, 0]], "nearest_image_Å": 12.3}, "run_times": ["a rough start in PBEsol or PBEsol+U, an HSE06 relaxation, and the couplings in HSE06 and then in the three other methods, and in PBEsol on a mesh, in VASP (160 atoms): 3,340 s on 16 vCPUs (Intel Xeon).", "a rough start in PBEsol or PBEsol+U and an HSE06 relaxation of the other state, in VASP (160 atoms): 1,920 s on 16 vCPUs (AMD EPYC)."]}